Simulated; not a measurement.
{"formula": "MgMn2Si4O12", "space_group": "C2", "property": "orbital make-up of the electronic states", "method": {"name": "r²SCAN+U (U = 1.7 eV on Mn), with Löwdin's projections of the states", "program": "our DFT code", "known_error": "In our tests on eleven compounds of Cr to Ni, VASP's U, which acts on other orbitals than our DFT code's, gave the d states 1 to 9 points more of the valence edge, in one made the lowest empty state another band's, and moved the d states' centre up by up to 0.4 eV and the anion's p down by up to 0.6 in the five where those were compared, while another choice of orbitals often changes a share by 10 to 60% of itself."}, "notes": ["Our DFT code projects the states on free atoms' orbitals, made orthogonal by Löwdin's method, and our own script averages over energy, so counts and shares are approximate.", "A shell's centre is the mean energy of the middle 80% of its filled states, over all its element's atoms, and its marks are the means around their 10% and 90% points. Its count includes its share of the bonds, so a formally empty shell has one too.", "What a shell has below the lowest energy that is counted, as in the 2s bands of N, O and F, is left out, so its count can be short.", "Energies are from the valence-band top, and states are counted down to −12 eV. A shell may have gaps between its marks, so its centre is a mean and needn't be a level. Weight in a distant band can pull a mark far out, and the centre too.", "The U lowers the filled states of the shell that it acts on and raises the empty ones, so these figures depend on its size.", "The shares of the highest filled and the lowest empty state are means over any states that are degenerate with them. Those within 0.3 eV can differ, since a flatter band nearby can outweigh that state.", "The rest of the states lies in shells that aren't named, such as most elements' outer s, or in no orbital, as between the atoms. Most metals' empty p shells aren't projected on, so their neighbours' counts and shares take in part of that weight.", "The remaining notes are on the crystal's structure and ground state.", "In our tests on oxides, the gap in r²SCAN with a U missed measured ones by 0.5 eV on average, and was about as often too wide as too narrow.", "r²SCAN+U can choose the wrong magnetic order, or give one to a crystal that really has none."], "caution": "The crystal's structure or ground state is in some doubt; see the notes after the results.", "structure": {"cell": {"a": 9.511, "b": 8.487, "c": 5.39, "beta": 108.12}, "sites": [["Mg", "2a", 0, -0.0006, 0], ["Mn", "2a", 0, 0.3727, 0], ["Mn", "2b", 0, 0.1908, 0.5], ["Si", "4c", 0.1986, 0.6876, 0.9718], ["Si", "4c", 0.2007, 0.8644, 0.4788], ["O", "4c", 0.1197, 0.1887, 0.9275], ["O", "4c", 0.1215, 0.0347, 0.4082], ["O", "4c", 0.1213, 0.3521, 0.4207], ["O", "4c", 0.1379, 0.7788, 0.6935], ["O", "4c", 0.1392, 0.7923, 0.1771], ["O", "4c", 0.1436, 0.5108, 0.9632]], "relaxed_in": "r²SCAN+U (U = 1.7 eV on Mn)", "starting_structure": "a calculated one from the Materials Project"}, "values": {"filled_shells": {"Mn 3d": {"electrons_per_atom": 4.9, "centre_eV": -3.65, "lower_mark_eV": -6.1, "upper_mark_eV": -0.8}, "Si 3p": {"electrons_per_atom": 0.9, "centre_eV": -5.62, "lower_mark_eV": -7.8, "upper_mark_eV": -2.7}, "O 2p": {"electrons_per_atom": 5.2, "centre_eV": -3.86, "lower_mark_eV": -7.2, "upper_mark_eV": -1.5}}, "shares_within_0.3_eV_of_the_valence_band_top_percent": {"O 2p": 48, "Mn 3d": 46, "Si 3p": 1, "the rest": 5}, "shares_within_0.3_eV_of_the_conduction_band_bottom_percent": {"Mn 3d": 61, "O 2p": 28, "Si 3p": 2, "the rest": 9}, "shares_of_the_highest_filled_state_percent": {"O 2p": 51, "Mn 3d": 43, "Si 3p": 1, "the rest": 5}, "shares_of_the_lowest_empty_state_percent": {"Mn 3d": 63, "O 2p": 24, "Si 3p": 3, "the rest": 10}}, "ground_state": {"method": "r²SCAN+U", "program": "our DFT code", "energy_above_hull_meV_per_atom": 59, "magnetic_order": "ferrimagnetic"}, "notes_on_the_results": {"notes": ["The remaining notes are on the crystal's structure and ground state.", "Learned potentials relaxed some other structures of this formula and put them higher, and DFT didn't calculate them, so one may still be lower.", "In rougher runs, whose k-points may differ, another magnetic order lies only 2.3 meV per Mn above the one that is given, and has a gap in r²SCAN+U that is about 0.5 eV wider.", "The electrons with a U may settle in several states, and this is the lowest that a search found in this cell."]}, "run_times": {"this_property": ["Our DFT code, r²SCAN+U single point with density of states (19 atoms, 80 k-points, 891-point k-mesh for the density of states, spin-polarised): 89 s on 16 vCPUs (AMD EPYC)."]}}